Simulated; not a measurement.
{"material": "amorphous B₅₈Si₄₂ oxynitride with 7% N", "family": "silicate glasses and oxynitrides", "design": {"base": "Si", "second": "B", "second_percent": 58, "third": null, "third_percent": 0, "fourth": null, "fourth_percent": 0, "nitrogen": 7}, "nominal_atomic_percent": {"B": 21.87, "N": 4.36, "O": 57.93, "Si": 15.84}, "method": "One cell of this glass, which learned potentials quenched from the melt and DFT then relaxed. One cell's values scatter about the glass's. Springs kept the hot anions from pairing. So fast a quench leaves more disorder than a real glass has, and the composition may really crystallise or unmix. VASP then calculated the cells in r²SCAN+rVV10 at one k-point, without spin. A cell counts as relaxed if no force is over 0.15 eV/Å. A learned potential proposes how the ions follow a strain or a field, and directions in which it slides are pinned. That can leave one cell's modulus a fifth too high. The moduli are Voigt's averages, an upper bound. Neighbours are counted within 1.32 times the cation's usual distance to its three nearest anions, and their means are over the cations. The mean bond length averages each kind of bond's median. The formation energy is from the elements' crystals and molecules, whose runs had their own cutoff and k-meshes, with no correction. The electrons' responses are plain r²SCAN's. The spectrum is of independent electrons on a finer mesh, with the empty bands raised by HSE06's shift. Tauc's line is fitted where α is 30,000 to 200,000 per cm, and no gap is given where it ends well below the cells' lowest transitions. The index is at 633 nm, from ε∞ in a finite field, with that spectrum's dispersion.", "check_against_measurements": {"summary": "Against measurements on dense films and bulk glasses of oxides and oxynitrides, this method's mean error, and its root-mean-square error in a change, were: density 1% low and 5% (45 cases); Young's modulus 18% low and 21% (29 cases); index 1% high and 3% (34 cases); dielectric constant κ 3% low and 37% (76 cases); Tauc gap 13% low and 23% (31 cases, and 1 with no value). Over amorphous materials of all sorts, they were 1% high and 2% for 50 bond lengths, and 1% high and 13% for 53 coordination numbers. No formation energy or thermal conductivity was compared.", "properties": {"density": {"bar": "met", "least_change_taken_as_resolved": "12%"}, "Young's modulus": {"bar": "missed, with an error in a change of 21% (23% among films), against a bar of 11% and 64% for predicting no change", "least_change_taken_as_resolved": "26%"}, "refractive index": {"bar": "missed, with an error in a change of 4.1% among films, against a bar of 3.5% and 19% for predicting no change", "least_change_taken_as_resolved": "7%"}, "dielectric constant κ": {"bar": "missed, with an error in a change of 37% (45% among films), against a bar of 15% and 90% for predicting no change", "least_change_taken_as_resolved": "57%"}, "Tauc gap": {"bar": "missed, with an error in a change of 23%, against a bar of 9% and 39% for predicting no change", "least_change_taken_as_resolved": "26%"}, "mean bond length": {"bar": "missed, with an error in a change of 2.7% among films, against a bar of 2% and 22% for predicting no change", "least_change_taken_as_resolved": "4%"}, "mean coordination number": {"bar": "missed, with an error in a change of 13% (15% among films), against a bar of 10% and 69% for predicting no change", "least_change_taken_as_resolved": "17%"}}}, "atoms_in_the_cell": {"B": 22, "N": 4, "O": 59, "Si": 16}, "density_g_per_cm3": 1.969, "mean_coordination": 3.395, "mean_bond_length_angstrom": 1.498, "formation_energy_ev_per_atom": -2.585, "failures": ["It gave no elastic constants. They came out unstable, which this method's noise can cause."], "structure_from_the_learned_potential": {"cubic_cell_side_angstrom": 11.15, "positions_angstrom": {"B": [[3.305, 6.208, 1.412], [0.479, 2.288, 5.424], [4.859, 1.311, 10.871], [6.176, 10.066, 5.467], [5.169, 4.47, 4.932], [7.26, 1.037, 5.748], [6.678, 8.669, 9.647], [10.148, 0.36, 2.419], [0.207, 5.036, 7.61], [4.15, 4.398, 2.638], [8.448, 4.921, 9.669], [4.094, 5.841, 10.217], [0.864, 7.034, 6.35], [10.487, 8.782, 0.051], [2.548, 1.496, 4.442], [8.645, 8.787, 11.143], [6.651, 6.499, 5.182], [9.078, 4.545, 7.429], [4.763, 3.579, 7.43], [6.506, 8.464, 3.643], [8.642, 3.637, 2.459], [0.851, 6.794, 1.897]], "N": [[7.265, 8.968, 10.943], [10.196, 2.037, 5.555], [9.538, 8.82, 1.165], [6.768, 0.09, 1.446]], "O": [[6.748, 6.734, 6.516], [3.72, 6.028, 8.9], [7.422, 8.072, 8.677], [7.095, 7.43, 4.293], [9.151, 3.73, 3.711], [1.941, 1.013, 8.086], [10.35, 10.444, 5.923], [1.319, 5.064, 8.4], [0.364, 7.819, 2.645], [1.55, 7.553, 9.194], [1.202, 2.886, 6.434], [6.588, 9.403, 6.572], [3.605, 2.941, 7.81], [7.487, 2.202, 5.059], [2.177, 6.946, 6.785], [4.445, 3.952, 3.893], [5.788, 3.679, 8.315], [0.676, 8.909, 0.053], [9.566, 8.768, 4.054], [4.948, 0.284, 9.973], [7.723, 2.653, 2.103], [8.615, 4.26, 6.188], [1.593, 1.893, 1.377], [7.531, 4.127, 10.296], [0.676, 10.036, 8.835], [6.176, 0.295, 5.43], [8.967, 8.248, 6.57], [4.813, 9.533, 0.705], [3.992, 1.151, 0.763], [9.049, 4.54, 1.555], [8.271, 5.153, 8.327], [8.181, 0.609, 6.67], [2.17, 6.516, 2.08], [5.808, 9.452, 4.305], [11.03, 3.497, 0.191], [3.131, 1.368, 5.679], [3.266, 1.313, 3.312], [6.661, 8.553, 2.315], [10.343, 4.169, 7.84], [10.985, 10.472, 2.638], [2.918, 9.679, 10.051], [1.182, 1.794, 4.353], [4.32, 5.673, 2.18], [5.55, 2.466, 10.689], [0.071, 6.017, 1.078], [0.01, 5.982, 6.613], [10.254, 1.293, 1.41], [5.361, 8.941, 9.371], [3.378, 6.452, 0.062], [10.412, 0.901, 8.006], [4.863, 4.053, 6.175], [9.532, 5.427, 10.32], [0.375, 8.143, 5.753], [3.547, 3.519, 1.789], [8.954, 0.48, 3.131], [0.47, 1.124, 10.286], [5.137, 5.043, 10.513], [6.139, 5.365, 4.638], [9.621, 8.663, 10.13]], "Si": [[7.432, 8.11, 7.071], [5.987, 3.798, 9.918], [6.377, 9.648, 1.153], [10.346, 8.937, 2.648], [2.257, 6.399, 8.327], [0.592, 0.496, 8.811], [10.238, 4.873, 0.52], [1.489, 9.027, 9.792], [4.467, 9.913, 10.324], [0.281, 1.965, 0.488], [3.121, 1.96, 1.834], [9.796, 0.675, 6.539], [10.081, 8.877, 5.593], [8.888, 3.056, 5.148], [7.744, 1.056, 2.211], [2.506, 2.073, 7.016]]}}, "structure_relaxed_by_dft": {"cubic_cell_side_angstrom": 11.248, "positions_angstrom": {"B": [[3.176, 6.067, 1.522], [0.363, 2.362, 5.409], [4.97, 1.249, 11.163], [6.297, 10.146, 5.453], [5.313, 4.535, 5.035], [7.299, 1.016, 5.823], [6.865, 8.76, 9.645], [10.305, 0.377, 2.436], [0.113, 5.168, 7.743], [4.098, 4.326, 2.849], [8.399, 4.856, 9.796], [3.972, 5.835, 10.391], [0.821, 7.135, 6.445], [10.685, 9.007, 11.233], [2.414, 1.437, 4.515], [8.851, 8.878, 11.145], [6.775, 6.58, 5.154], [9.084, 4.559, 7.528], [4.846, 3.653, 7.457], [6.766, 8.568, 3.588], [8.673, 3.597, 2.503], [0.749, 6.779, 1.891]], "N": [[7.466, 9.005, 10.945], [10.193, 2.07, 5.565], [9.718, 8.999, 1.085], [6.935, 0.035, 1.311]], "O": [[6.944, 6.771, 6.494], [3.623, 6.148, 9.086], [7.58, 8.153, 8.653], [7.255, 7.514, 4.284], [9.08, 3.793, 3.78], [1.895, 1.426, 8.252], [10.481, 10.564, 5.854], [1.21, 5.216, 8.563], [0.435, 7.932, 2.543], [1.492, 7.745, 9.275], [1.081, 3.056, 6.364], [6.609, 9.412, 6.546], [3.509, 3.342, 7.531], [7.497, 2.215, 5.187], [2.129, 7.028, 6.906], [4.462, 3.959, 4.126], [5.646, 3.481, 8.545], [0.763, 9.238, 0.001], [9.735, 8.843, 3.993], [4.999, 0.285, 10.188], [7.78, 2.583, 2.163], [8.665, 4.308, 6.262], [1.733, 1.768, 1.205], [7.422, 4.187, 10.47], [0.931, 10.322, 8.86], [6.204, 0.278, 5.526], [9.063, 8.417, 6.514], [5.023, 9.489, 0.663], [4.197, 1.029, 1.025], [9.137, 4.427, 1.559], [8.208, 5.037, 8.446], [8.272, 0.53, 6.669], [1.985, 6.257, 2.143], [6.131, 9.628, 4.2], [0.004, 3.565, 0.286], [2.968, 1.405, 5.771], [3.132, 1.132, 3.411], [6.95, 8.61, 2.255], [10.371, 4.269, 7.94], [11.153, 10.586, 2.63], [3.099, 9.664, 10.126], [1.067, 1.791, 4.372], [4.198, 5.581, 2.31], [5.579, 2.45, 10.982], [11.107, 6.132, 1.07], [11.176, 6.124, 6.748], [10.445, 1.374, 1.499], [5.558, 9.097, 9.389], [3.268, 6.391, 0.183], [10.54, 0.881, 7.967], [5.399, 4.131, 6.323], [9.538, 5.296, 10.409], [0.38, 8.225, 5.77], [3.517, 3.387, 2.052], [9.066, 0.422, 3.089], [0.287, 1.201, 10.345], [4.975, 4.972, 10.639], [6.128, 5.526, 4.585], [9.851, 8.796, 10.141]], "Si": [[7.551, 8.186, 7.045], [5.897, 3.754, 10.114], [6.598, 9.666, 1.073], [10.511, 9.055, 2.584], [2.181, 6.531, 8.469], [0.607, 0.656, 8.863], [10.29, 4.853, 0.526], [1.596, 9.236, 9.845], [4.632, 9.961, 10.413], [0.331, 1.995, 0.495], [3.156, 1.817, 1.943], [9.881, 0.664, 6.514], [10.209, 8.992, 5.544], [8.876, 3.098, 5.22], [7.848, 0.989, 2.168], [2.402, 2.318, 7.008]]}}, "run_times": ["melt and quench on the learned potential PET-MAD-S 1.6 (with VASP's single points, to correct its pressure), 6 runs (98 to 103 atoms): 5,939 to 7,360 s each on 4 vCPUs (AMD EPYC).", "r²SCAN+rVV10 relaxation in VASP, 6 runs (98 to 103 atoms): 276 to 641 s each on 16 vCPUs (AMD EPYC, Intel Xeon).", "r²SCAN response to a field in VASP, 4 runs (98 to 103 atoms): 962 to 1,649 s each on 16 vCPUs (AMD EPYC, Intel Xeon).", "r²SCAN+rVV10 force constants in VASP, 4 runs (98 to 103 atoms): 497 to 801 s each on 16 vCPUs (AMD EPYC).", "r²SCAN+rVV10 elastic constants in VASP, 5 runs (98 to 103 atoms): 677 to 1,510 s each on 16 vCPUs (AMD EPYC).", "HSE06 levels in VASP, 4 runs (98 to 103 atoms): 98 to 146 s each on 16 vCPUs (AMD EPYC, Intel Xeon).", "r²SCAN optical spectrum in VASP, 4 runs (98 to 103 atoms): 524 to 787 s each on 16 vCPUs (AMD EPYC, Intel Xeon).", "r²SCAN response to a field in VASP (again, by damped steps, as the Born charges had missed their sum rule), 2 runs (98 to 101 atoms): 1,489 to 1,840 s each on 16 vCPUs (AMD EPYC).", "r²SCAN+rVV10 elastic constants in VASP, with no result: 973 s on 16 vCPUs (AMD EPYC)."]}